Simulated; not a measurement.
{"formula": "Ba2ZnRuO6", "space_group": "Fm-3m", "property": "Mössbauer parameters", "of": {"nucleus": "99Ru"}, "method": {"name": "r²SCAN", "program": "dft", "known_error": "In our tests its isomer shifts missed 11 measured ones by 0.06 mm/s on average, of a range of 1.9."}, "notes": ["The parameters are for atoms at rest. Velocities are for the γ ray of 89.4 keV.", "The hyperfine field rests on the calculated magnetic order, leaves out its orbital and dipolar parts, which can be as large, and isn't given as a value. In our tests on two oxides, with parallel spins, it was 0.9 and 2.9 times the measured one.", "The isomer shift is against Ru metal, from the density at the nucleus by a straight line that is fitted to the measured shifts of 11 sites. Four of those are complex ions, which we calculated in salts of our own choice.", "The remaining notes are on the crystal's structure and ground state.", "Without a U, r²SCAN can turn an insulating oxide or halide with moments into a metal.", "r²SCAN can give a metal moments that are too large, or that the real one lacks, and can choose the wrong order."], "caution": "The crystal's structure or ground state is in some doubt; see the notes after the results.", "structure": {"cell": {"a": 8.068}, "sites": [["Ba", "8c", 0.25, 0.25, 0.25], ["Zn", "4a", 0, 0, 0], ["Ru", "4b", 0.5, 0.5, 0.5], ["O", "24e", 0.261, 0, 0]], "relaxed_in": "r²SCAN", "starting_structure": "a calculated one from the Alexandria database"}, "values": {"sites": {"Ru": {"isomer_shift_mm_per_s": 0.23, "quadrupole_coupling_mm_per_s": 0, "contact_hyperfine_field_T": null}}}, "ground_state": {"method": "r²SCAN", "program": "dft", "energy_above_hull_meV_per_atom": 12, "magnetic_order": "ferromagnetic"}, "notes_on_the_results": {"notes": ["At Ru the calculation gives a contact hyperfine field of −34.7 T, counted as positive along the crystal's net spin moment.", "By Löwdin's projections, Ru's d orbitals hold 5.94 electrons. These counts move charge from anions to cations, so they compare only between sites with like neighbours, and to about 0.03 electron.", "The remaining notes are on the crystal's structure and ground state.", "The Ru ions lie on a symmetry axis and, by a rough count from the net moment, may have their d level partly filled. Uniform strains that split it led to no clearly lower state, but no run started from a Jahn–Teller distortion that alternates from ion to ion. So r²SCAN could have missed a gap that needs such a distortion, or an order of the orbitals or charges.", "The ground state leaves out spin–orbit coupling, which is strong on Ru, and can change or remove the moments, and with them the order and any gap."]}, "run_times": {"this_property": ["r²SCAN single point with electric field gradients (10 atoms, 15×15×15 k-mesh, spin-polarised): 28 s on 16 vCPUs (AMD EPYC).", "r²SCAN single point with electric field gradients (10 atoms, 11×11×11 k-mesh, spin-polarised): 32 s on 4 vCPUs (AMD EPYC).", "r²SCAN single point (10 atoms, 864 k-points, spin-polarised): 32 s on 4 vCPUs (AMD EPYC).", "Together these used 12 vCPU-minutes."]}}